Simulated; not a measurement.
{"formula": "ZnO", "space_group": "P6_3mc", "property": "Pockels effect", "method": {"name": "r²SCAN perturbation theory for χ⁽²⁾, the Raman tensors, the Born charges and the vibrations at Γ, in a clamped cell at 0 K and at low optical frequency", "program": "The DFT code, with our own scripts for combining those by Veithen, Gonze and Ghosez's formula", "known_error": "In our tests on three crystals whose gaps in r²SCAN are under 1.5 eV, CdSe's r was 0.9 times the measured one, GaAs's 1.4 times, and CuCl's had the wrong sign."}, "notes": ["r is in Voigt's notation, with x along a and z along c. Symmetry gives the entries that aren't listed, and all change sign in the inverted crystal.", "Each largest value is over all polarisations of the light and directions of the field. The field's sense, which isn't given, is the one that makes r positive, and its parts' signs follow that.", "A field E changes the refractive index n by −n³rE/2.", "r²SCAN can make the gap of an oxide of Zn far too narrow and the electrons' response too large, as in our tests it made ZnO's d₃₃ three times what Zu et al. (arXiv:2304.14532) measured.", "The remaining notes are on the crystal's structure and ground state.", "A crystal with this formula and space group has been made, but this one began from another, predicted structure, and needn't have the same arrangement of atoms.", "The gap of an oxide of Zn, Cd, In or tetravalent Sn in r²SCAN is often half the real one."], "values": {"largest_r_pm_per_V": 4.25, "largest_n3r_pm_per_V": 40.0, "largest_n3r_over_the_permittivity_along_the_field_pm_per_V": 4.24, "of_the_largest_r": {"light_polarised": "along c", "field": "along c", "electrons_part_pm_per_V": 4.83, "ions_part_pm_per_V": -0.59, "clamped_permittivity_along_the_field": 9.43, "vibrations_that_give_most": [{"frequency_cm-1": 384, "part_pm_per_V": -0.58, "kinetic_energy": "80% on O and 20% on Zn"}]}, "r_pm_per_V": {"r33": 4.25, "r13": -2.14, "r51": -1.95}, "electrons_parts_pm_per_V": {"r33": 4.83, "r13": -2.14, "r51": -2.13}, "ions_parts_pm_per_V": {"r33": -0.59, "r13": 0.0, "r51": 0.18}, "refractive_indices_for_light_polarised": {"across c": 2.106, "along c": 2.112}}, "measured": ["Measured on ZnO (wurtzite, P63mc): refractive index 2 (in the basal plane, wavelength within 546-633 nm).", "Measured on ZnO (zincite, P63mc): refractive index 2.029 (at 589 nm, along c).", "Measured on ZnO (wurtzite, P63mc): refractive index 2.02 (single crystal, at 589 nm, in the basal plane, 298 K).", "Measured on ZnO (zincite, P63mc): refractive index 2 (at 656.3 nm, along c)."], "structure": {"cell": {"a": 3.226, "c": 10.473}, "sites": [["Zn", "2a", 0, 0, 0], ["Zn", "2b", "1/3", "2/3", 0.2502], ["O", "2a", 0, 0, 0.1887], ["O", "2b", "1/3", "2/3", 0.4385]], "relaxed_in": "r²SCAN", "starting_structure": "a calculated one from the Open Quantum Materials Database"}, "ground_state": {"method": "r²SCAN", "program": "dft", "energy_above_hull_meV_per_atom": 0, "magnetic_order": "none"}, "notes_on_the_results": {"notes": ["The electrons' response keeps r²SCAN's own gap, which is about 1.2 eV on its k-mesh, though a mesh can miss the band edges. The cell is clamped, as above its acoustic resonances, so the part that a piezoelectric strain adds is left out.", "The product n³r is largest for about the same light and field as r.", "The ratio of n³r to the clamped permittivity along the field is largest for about the same light and field as r."]}, "run_times": {"this_property": ["r²SCAN DFPT Raman tensors and χ⁽²⁾ with their ground state (8 atoms, 147 k-points, 676-point k-mesh for the density and further k-points of its own for the field's response): 2.4 min on 16 vCPUs (AMD EPYC).", "r²SCAN DFPT Γ-point phonons, permittivity and Born charges with their ground state (8 atoms, 300 k-points, 1,125-point k-mesh for the density and further k-points of its own for the field's response): 44 s on 16 vCPUs (AMD EPYC).", "Together these used 51 vCPU-minutes."]}}